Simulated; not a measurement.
{"formula": "Ti4NiN2", "space_group": "Cmcm", "property": "Bader charges", "method": {"name": "r²SCAN, with Bader's analysis of the density", "program": "our DFT code", "known_error": "In our tests on over 100 crystals, our DFT code's and VASP's mean charges of an element differed by 0.01 e in the median, and by about 0.3 e at most, in perchlorates, where our DFT code's match a calculation with all the electrons."}, "notes": ["Sites are numbered by element in the order of the structure's list, and are given only where an element's atoms differ by 0.05 e or more.", "A Bader charge is not an oxidation state: in a salt it's usually smaller, and in an alloy it also counts how the atoms share the space.", "Our own script averages the atoms' charges, and gives any maximum of the density on a bond between two like atoms of a non-metal or metalloid to those atoms.", "Electrons between the atoms, as in an electride, count as an atom's unless the density has a maximum there."], "values": {"mean_charges_e": {"Ti": 1.41, "Ni": -1.89, "N": -1.88}, "charges_of_unlike_sites_e": {"Ti1": 1.6, "Ti2": 1.13, "Ti3": 1.46}, "mean_basin_volumes_Å3": {"Ti": 9.9, "Ni": 19.6, "N": 11.6}}, "structure": {"cell": {"a": 3.026, "b": 10.145, "c": 10.732}, "sites": [["Ti", "4a", 0, 0, 0], ["Ti", "4c", 0, 0.4263, 0.25], ["Ti", "8f", 0, 0.2644, 0.6092], ["Ni", "4c", 0, 0.1111, 0.25], ["N", "8f", 0, 0.3656, 0.0601]], "relaxed_in": "r²SCAN", "starting_structure": "a calculated one from the Alexandria database"}, "ground_state": {"method": "r²SCAN", "program": "our DFT code", "energy_above_hull_meV_per_atom": 0, "magnetic_order": "none"}, "run_times": {"this_property": ["Our DFT code, r²SCAN single point with Bader charges (14 atoms, 576 k-points): 18 s on 16 vCPUs (AMD EPYC)."]}}